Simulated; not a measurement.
{"formula": "BaPd2As2", "space_group": "P4/mmm", "property": "Seebeck coefficient against doping and temperature", "of": {"carriers": "holes"}, "method": {"name": "Boltzmann equation at a constant relaxation time, on r²SCAN's bands with spin–orbit coupling", "program": "The DFT code and BoltzTraP2 26.3.1", "known_error": "In our tests on six undoped semimetals at 300 K, it had the wrong sign in four, and missed the measured coefficients by 9 to 177 μV/K. In later tests with the DFT code on ScAs and WSi₂, whose bands overlap by over 1 eV, it had the right signs, and missed their small coefficients by up to 7 μV/K. Our only test on a doped crystal whose bands overlap by over 0.1 eV in r²SCAN was Cu₃SbSe₄, which is really a semiconductor, and there it missed measured coefficients by up to 340 μV/K."}, "notes": ["Each mass is that of one parabolic band with as many holes and the same conductivity or Seebeck coefficient. Those are of the holes alone, and count the undoped crystal's own among them. The Seebeck mass is null where no such band was found.", "The values without an axis are for grains of all orientations side by side.", "While one sign of carrier conducts, the coefficient depends on how the relaxation time changes with energy, and not on its length. The second set of values has scattering in proportion to the density of states, which in doped crystals missed measurements by more, nearly always falling short, and sometimes had the wrong sign. Among undoped semimetals it had the measured sign in CoSi, NbP, NbAs, TaAs and ScAs, but on r²SCAN's bands not in Fe₂VAl.", "Doping only moves the Fermi level in the static crystal's bands, which is crude at 10²¹ per cm³. Phonon drag and polarons are left out, and whether the crystal can be so doped or so heated isn't calculated."], "caution": "Some of these results are doubtful; see the notes after them.", "values": {"net_doping_per_cm3": [1e+18, 1e+19, 1e+20, 1e+21], "seebeck_coefficient_microvolt_per_K": {"300 K": [-8, -8, -8, -9], "600 K": [-12, -13, -13, -16], "900 K": [-16, -16, -16, -19]}, "seebeck_coefficient_with_scattering_by_density_of_states_microvolt_per_K": {"300 K": [-23, -23, -25, -37], "600 K": [-38, -38, -40, -58], "900 K": [-45, -45, -47, -63]}, "seebeck_coefficient_by_axis_microvolt_per_K": {"a": {"300 K": [-4, -4, -5, -9], "600 K": [-9, -9, -10, -15], "900 K": [-12, -12, -13, -17]}, "c": {"300 K": [-22, -22, -23, -9], "600 K": [-27, -27, -27, -21], "900 K": [-31, -31, -31, -28]}}, "conductivity_over_relaxation_time_1e18_per_ohm_m_s": {"300 K": [360, 360, 360, 330], "600 K": [360, 360, 360, 340], "900 K": [360, 360, 360, 340]}, "conductivity_over_relaxation_time_by_axis_1e18_per_ohm_m_s": {"a": {"300 K": [440, 440, 440, 410], "600 K": [440, 440, 430, 410], "900 K": [430, 430, 430, 410]}, "c": {"300 K": [200, 200, 200, 160], "600 K": [210, 210, 210, 180], "900 K": [220, 220, 220, 200]}}, "undoped_seebeck_coefficient_microvolt_per_K": {"300 K": -8, "600 K": -12, "900 K": -16}, "undoped_seebeck_coefficient_with_scattering_by_density_of_states_microvolt_per_K": {"300 K": -23, "600 K": -37, "900 K": -45}, "undoped_seebeck_coefficient_by_axis_microvolt_per_K": {"a": {"300 K": -4, "600 K": -9, "900 K": -12}, "c": {"300 K": -22, "600 K": -27, "900 K": -31}}, "undoped_conductivity_over_relaxation_time_1e18_per_ohm_m_s": {"300 K": 360, "600 K": 360, "900 K": 360}, "undoped_conductivity_over_relaxation_time_by_axis_1e18_per_ohm_m_s": {"a": {"300 K": 440, "600 K": 440, "900 K": 430}, "c": {"300 K": 200, "600 K": 210, "900 K": 220}}, "undoped_carriers_of_each_sign_per_cm3": {"300 K": 4.7e+21, "600 K": 4.7e+21, "900 K": 4.7e+21}, "fermi_level_below_the_valence_band_top_eV": {"300 K": [1.72, 1.72, 1.72, 1.79], "600 K": [1.71, 1.71, 1.71, 1.77], "900 K": [1.69, 1.69, 1.69, 1.75]}, "conductivity_mass_in_electron_masses": {"300 K": [0.71, 0.71, 0.72, 0.83], "600 K": [0.71, 0.71, 0.72, 0.81], "900 K": [0.72, 0.72, 0.72, 0.79]}, "seebeck_mass_in_electron_masses": {"300 K": [null, null, null, null], "600 K": [null, null, null, null], "900 K": [null, null, null, 0.16]}, "overlap_of_these_bands_eV": 2.05}, "structure": {"cell": {"a": 4.376, "c": 5.822}, "sites": [["Ba", "1a", 0, 0, 0], ["Pd", "2e", 0, 0.5, 0.5], ["As", "2h", 0.5, 0.5, 0.2729]], "relaxed_in": "r²SCAN", "starting_structure": "a calculated one from the Materials Project"}, "ground_state": {"method": "r²SCAN", "program": "dft", "energy_above_hull_meV_per_atom": 0, "magnetic_order": "none"}, "notes_on_the_results": {"notes": ["The undoped crystal's own electrons and holes change the coefficient by 10 μV/K or more up to 10²¹ per cm³ at 300 K, up to 10²¹ at 600 K and up to 10²¹ at 900 K, and the second set's often at heavier doping and lower temperature too. Those values, of which some even have their sign reversed, hang on the overlap, and on giving electrons and holes the same relaxation time. r²SCAN can close a real gap.", "The bands have an overlap of 2.05 eV, against an overlap of 2.04 eV without spin–orbit coupling. A narrow gap or an overlap can change much with the method, and these results with it.", "Within 0.3 eV of their top, the valence bands have maxima at a point near k = (0.1, 0.08, 0) (4 valleys). Here k is in the reciprocal axes of the conventional cell. Valleys with a barrier of under 15 meV between them count as one.", "BoltzTraP2 interpolated the bands from 781 k-points that symmetry leaves distinct, and misses further points in and around the overlap by about 7 meV.", "If the real crystal has a gap, even HSE06 may leave it too narrow or closed, since the structure was relaxed without one, which can move the bonds that set it.", "The undoped values hang on the overlap, and the coefficient above all on the assumption that electrons and holes have the same relaxation time.", "No doping that was calculated gives the coefficient the carriers' own sign, so they have no power factor."]}, "run_times": {"this_property": ["r²SCAN+SOC single point with band energies, 4 runs (5 atoms, 490 k-points): from 11 s (bands at 48 k-points) to 33 s (bands at 254 k-points) on 16 vCPUs (AMD EPYC), summing to 1.8 min.", "BoltzTraP2, band interpolation and Boltzmann transport (5 atoms, 8 bands, 781 irreducible k-points): 27 s on 4 vCPUs (AMD EPYC).", "BoltzTraP2, band interpolation and search for valleys (5 atoms, 8 bands, 781 irreducible k-points): 21 s on 4 vCPUs (AMD EPYC).", "Together these used 31 vCPU-minutes."]}}